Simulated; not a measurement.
{"formula": "Sr16Cu8O23", "space_group": "P-1", "property": "effective masses", "method": {"name": "r²SCAN without spin–orbit coupling or phonons, as the bare bands' conductivity masses, averaged over each edge's carriers at 300 K", "program": "The DFT code and BoltzTraP2 26.3.1", "known_error": "We have no test on magnets or on bands as narrow as its electrons' and holes', whose masses depend strongly on the functional, and whose real carriers often hop as small polarons."}, "notes": ["A carrier's mass is the harmonic mean over directions.", "The distance to the next band is the least at one k-point, among the states within 0.1 eV of the edge.", "The moments are held in their order, which a real crystal may have lost at 300 K. Another order, even of nearly the same energy, can halve or double a heavy mass.", "Values are capped at 50 mₑ. A heavier mass is only rough, and the interpolation's noise can make it far too light.", "The calculated cell is nearly 8 copies of a smaller one. That folds the bands, so the next band can be the same one, brought from another wavevector.", "The remaining notes are on the crystal's structure and ground state.", "r²SCAN binds monovalent Cu in oxides too weakly against divalent Cu and the metal, by about 0.1 eV for each Cu atom in our test against measurement. So it makes Cu₂O unstable against CuO and Cu, though the real one is stable.", "r²SCAN can choose the wrong magnetic order, or give one to a crystal that really has none."], "caution": "Some of these results are doubtful; see the notes after them.", "structure": {"cell": {"a": 6.832, "b": 10.105, "c": 11.248, "alpha": 106.57, "beta": 98.12, "gamma": 105.87}, "sites": [["Sr", "2i", 0.0305, 0.7411, 0.3748], ["Sr", "2i", 0.0927, 0.3861, 0.3775], ["Sr", "2i", 0.1553, 0.8632, 0.1251], ["Sr", "2i", 0.2065, 0.5093, 0.1283], ["Sr", "2i", 0.2818, 0.9914, 0.8742], ["Sr", "2i", 0.3418, 0.6412, 0.8713], ["Sr", "2i", 0.4054, 0.1138, 0.6255], ["Sr", "2i", 0.4657, 0.7612, 0.6229], ["Cu", "2i", 0.0668, 0.0653, 0.3763], ["Cu", "2i", 0.1869, 0.1862, 0.1255], ["Cu", "2i", 0.3218, 0.3208, 0.8793], ["Cu", "2i", 0.4394, 0.4379, 0.6271], ["O", "1a", 0, 0, 0], ["O", "2i", 0.0472, 0.7372, 0.8742], ["O", "2i", 0.1052, 0.4021, 0.8845], ["O", "2i", 0.1156, 0.1163, 0.7457], ["O", "2i", 0.168, 0.8562, 0.6223], ["O", "2i", 0.2059, 0.5153, 0.6255], ["O", "2i", 0.253, 0.2511, 0.5017], ["O", "2i", 0.3012, 0.9861, 0.3755], ["O", "2i", 0.3265, 0.6394, 0.3727], ["O", "2i", 0.3731, 0.3739, 0.2483], ["O", "2i", 0.4183, 0.1069, 0.1256], ["O", "2i", 0.4474, 0.7461, 0.1157]], "relaxed_in": "r²SCAN", "starting_structure": "a calculated one from the Materials Project"}, "values": {"electron_mass_mₑ": 20, "electron_masses_by_direction_mₑ": {"at 24° from [111]": 9.9, "at 15° from [1−1−1]": 23, "at 8° from [01−1]": "over 50"}, "electron_density_of_states_mass_mₑ": 9.5, "effective_density_of_conduction_states_at_300_K_per_cm3": 7.4e+20, "distance_to_the_next_conduction_band_of_its_spin_eV": 0.11, "hole_mass_mₑ": 10, "hole_masses_by_direction_mₑ": {"at 17° from [111]": 3.6, "at 18° from a": "over 50", "at 15° from [11−1]": "over 50"}, "hole_density_of_states_mass_mₑ": 14, "effective_density_of_valence_states_at_300_K_per_cm3": 1.3e+21, "distance_to_the_next_valence_band_of_its_spin_eV": 0.36}, "ground_state": {"method": "r²SCAN", "program": "dft", "energy_above_hull_meV_per_atom": 17, "magnetic_order": "antiferromagnetic"}, "notes_on_the_results": {"notes": ["Electrons: 9.88 mₑ at 24° from [111], 23.3 at 15° from [1−1−1] and 210 at 8° from [01−1], with a harmonic mean of 20.1. Their density-of-states mass, with all bands and valleys, is 9.51 mₑ. At the edge's own wavevector, the next band of its spin lies 0.19 eV higher. Among the states within 0.1 eV of the edge, that vertical distance falls to about 0.11 eV.", "Holes: 3.60 mₑ at 17° from [111], 130 at 18° from a and 480 at 15° from [11−1], with a harmonic mean of 10.4. Their density-of-states mass, with all bands and valleys, is 14.0 mₑ. At the edge's own wavevector, the next band of its spin lies 0.52 eV lower. Among the states within 0.1 eV of the edge, that vertical distance falls to about 0.36 eV.", "The gap of these bands, 0.96 eV, is well under HSE06's, 2.59, but HSE06 can overstate the gaps of such compounds, so either may be the nearer.", "The interpolation failed our checks on a uniform k-mesh of 84 points, so these masses are from one of 270, with any finer points near the band edges.", "The remaining notes are on the crystal's structure and ground state.", "Without a U, the gap in r²SCAN of a compound with moments on an open d shell can be several times too narrow."]}, "run_times": {"this_property": ["r²SCAN single point with band energies, 23 runs (47 atoms, 72 k-points, spin-polarised): from 2.5 min (bands at 1 k-point) to 9.9 min (bands at 160 k-points) on 16 vCPUs (AMD EPYC), summing to 2.7 h.", "BoltzTraP2, band interpolation and Boltzmann transport, 2 runs (47 atoms, 10 bands): 5 s (287 irreducible k-points) and 24 s (1,659 irreducible k-points) on 4 vCPUs (Intel Xeon).", "Together these used 43 vCPU-hours."]}}